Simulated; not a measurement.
{"formula": "K5AuSb2", "space_group": "R-3m", "property": "Bader charges", "method": {"name": "r²SCAN+rVV10, with Bader's analysis of the density", "program": "our DFT code", "known_error": "In our tests on over 100 crystals, our DFT code's and VASP's mean charges of an element differed by 0.01 e in the median, and by about 0.3 e at most, in perchlorates, where our DFT code's match a calculation with all the electrons."}, "notes": ["Sites are numbered by element in the order of the structure's list, and are given only where an element's atoms differ by 0.05 e or more.", "A Bader charge is not an oxidation state: in a salt it's usually smaller, and in an alloy it also counts how the atoms share the space.", "Our own script averages the atoms' charges, and gives any maximum of the density on a bond between two like atoms of a non-metal or metalloid to those atoms.", "The values leave out spin–orbit coupling.", "The remaining notes are on the crystal's structure and ground state.", "The gap in r²SCAN+rVV10 is typically 20 to 30% too narrow, by our tests.", "With spin–orbit coupling a gap in r²SCAN+rVV10 is usually too narrow, so it needn't be nearer the real one than the gap without."], "values": {"mean_charges_e": {"K": 0.73, "Au": -0.91, "Sb": -1.37}, "charges_of_unlike_sites_e": {"K1": 0.73, "K2": 0.76, "K3": 0.71}, "mean_basin_volumes_Å3": {"K": 24.9, "Au": 41.7, "Sb": 60.2}}, "structure": {"cell": {"a": 5.89, "c": 28.599}, "sites": [["K", "3a", 0, 0, 0], ["K", "6c", 0, 0, 0.1334], ["K", "6c", 0, 0, 0.2833], ["Au", "3b", 0, 0, 0.5], ["Sb", "6c", 0, 0, 0.4077]], "relaxed_in": "r²SCAN+rVV10", "starting_structure": "a calculated one, made by putting other elements into a structure from the Materials Project or the Crystallography Open Database and relaxing it with the learned potential PET-OMat"}, "ground_state": {"method": "r²SCAN+rVV10", "program": "our DFT code", "energy_above_hull_meV_per_atom": 0, "magnetic_order": "none"}, "notes_on_the_results": {"notes": ["The remaining notes are on the crystal's structure and ground state.", "An estimate puts this formula's other structure higher. It rests on a stored DFT result in our DFT code's r²SCAN, shifted by a fit to the scale of our DFT code's r²SCAN+rVV10. Only the shift depends on a structure that a learned potential relaxed."]}, "run_times": {"this_property": ["Our DFT code, r²SCAN+rVV10 single point with Bader charges (8 atoms, 196 k-points): 37 s on 4 vCPUs (Intel Xeon)."]}}